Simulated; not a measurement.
{"material": "amorphous La₀.₈Sr₀.₂O₁.₄ on 4H-SiC", "family": "amorphous insulators on GaN and silicon carbide", "design": {"channel": "4H-SiC", "host": "La", "guest": "Sr", "share": 0.2, "nitrogen": 0}, "what": "one periodic stack of amorphous La₀.₈Sr₀.₂O₁.₄ and 4H-SiC(0001), with two interfaces", "formula": "La28Sr7C120H24O61Si120", "method": "Quenched from the melt with the learned potential PET-MAD, and partly relaxed in r²SCAN with the channel's inner planes held. The barriers use this stack's line-up, HSE06 edges for the channel, and dielectric-dependent PBE0 edges for the vibrating glass. The channel is two mirrored halves, whose backs are capped with hydrogen and face each other across a gap.", "check_against_measurements": {"summary": "Barriers for holes were compared with 18 photoemission values from three groups, mostly of simple oxides on GaN. A change of insulator within one group's values was 0.63 eV off, against 1.03 eV for predicting no change, but among the metal oxides alone it was hardly better than predicting no change. Barriers for electrons failed the same check (1.6 eV off, no better than no change), and oxynitrides, the interface's own dipole and the other properties are unchecked.", "properties": {"barrier for holes": {"bar": "missed, with an error in a change of 0.63 eV, where 0.5 was allowed and predicting no change gives 1.03", "least_change_taken_as_resolved": "0.65 eV"}}, "failed": {"barrier for electrons": "an error in a change of 1.63 eV, against a bar of 0.50 and 1.60 for predicting no change"}}, "known_limit": "Against 12 measured cases on GaN and SiC, ten of this method's conduction edges were within about 0.8 eV, as often high as low. MgO's was about 3 eV too low, and that of an oxide of Al and Ti 1.5 eV too high. So a change in the barrier for electrons between insulators was no better than predicting none.", "caveats": ["By our own rule, a cell is partly crystallised if its cations' strongest Bragg peak is over half a perfect crystal's. Glassy ones have 0.15 to 0.4 of it, and some lie between.", "The hybrid's gaps of these glasses can miss those of real films by about 2 eV either way. Silica's is 9.9 eV against a measured 8.9 (Afanas'ev and Stesmans, 2000), and MgO's barriers on GaN are 2.3 eV for holes and 0.1 for electrons, against a measured 1.2 and 2.8 (Supardan and colleagues, 2019)."], "caution": "Some of these results are doubtful; see the notes after them.", "quench_ps": 13.8, "partly_crystallised": false, "strongest_bragg_peak_of_the_cations": 0.462, "barriers_ev": {"electrons": -0.355, "holes": 2.15}, "r2scan_gap_at_one_k_point_ev": 1.544, "largest_force_left_ev_angstrom": 0.233, "structure_from_learned_potential": {"lattice_angstrom": [[9.228, 5.328, 0.0], [-9.228, 5.328, 0.0], [0.0, 0.0, 46.452]], "sites_fractional": [["Si", 0.9996, 0.5032, 0.5849], ["Si", 0.1577, 0.8319, 0.5903], ["Si", 0.0009, 0.0043, 0.5905], ["Si", 0.1677, 0.3412, 0.5909], ["Si", 0.3291, 0.6697, 0.5903], ["Si", 0.3351, 0.1675, 0.5916], ["Si", 0.4968, 0.503, 0.5912], ["Si", 0.6657, 0.8341, 0.5922], ["Si", 0.4983, 0.0008, 0.5905], ["Si", 0.6737, 0.3325, 0.5915], ["Si", 0.8272, 0.6623, 0.5901], ["Si", 0.8379, 0.1714, 0.5908], ["C", 0.1656, 0.6708, 0.5754], ["C", 0.3295, 0.999, 0.577], ["C", 0.1687, 0.1718, 0.5776], ["C", 0.3321, 0.5037, 0.5764], ["C", 0.4995, 0.834, 0.5772], ["C", 0.503, 0.3354, 0.5782], ["C", 0.6638, 0.6676, 0.5769], ["C", 0.8328, 0.0015, 0.5773], ["C", 0.6678, 0.1657, 0.5766], ["C", 0.8321, 0.5006, 0.5754], ["C", 0.9941, 0.8336, 0.5764], ["C", 0.0012, 0.3359, 0.5755], ["Si", 0.1668, 0.6676, 0.5351], ["Si", 0.3326, 0.0, 0.5363], ["Si", 0.1673, 0.1678, 0.5365], ["Si", 0.3334, 0.5006, 0.536], ["Si", 0.5004, 0.8334, 0.5364], ["Si", 0.5006, 0.3336, 0.5369], ["Si", 0.6659, 0.6671, 0.5363], ["Si", 0.8327, 0.9998, 0.5364], ["Si", 0.6666, 0.1662, 0.5362], ["Si", 0.8327, 0.4999, 0.5351], ["Si", 0.9988, 0.8336, 0.536], ["Si", 0.0002, 0.3335, 0.5352], ["C", 0.1667, 0.5, 0.5223], ["C", 0.3333, 0.8333, 0.5223], ["C", 0.1667, 1.0, 0.5223], ["C", 0.3333, 0.3333, 0.5223], ["C", 0.5, 0.6667, 0.5223], ["C", 0.5, 0.1667, 0.5223], ["C", 0.6667, 0.5, 0.5223], ["C", 0.8333, 0.8333, 0.5223], ["C", 0.6667, 1.0, 0.5223], ["C", 0.8333, 0.3333, 0.5223], ["C", 0.0, 0.6667, 0.5223], ["C", 0.0, 0.1667, 0.5223], ["Si", 0.1667, 0.5, 0.4815], ["Si", 0.3333, 0.8333, 0.4815], ["Si", 0.1667, 1.0, 0.4815], ["Si", 0.3333, 0.3333, 0.4815], ["Si", 0.5, 0.6667, 0.4815], ["Si", 0.5, 0.1667, 0.4815], ["Si", 0.6667, 0.5, 0.4815], ["Si", 0.8333, 0.8333, 0.4815], ["Si", 0.6667, 1.0, 0.4815], ["Si", 0.8333, 0.3333, 0.4815], ["Si", 0.0, 0.6667, 0.4815], ["Si", 0.0, 0.1667, 0.4815], ["C", 0.1667, 0.6667, 0.468], ["C", 0.3333, 0.0, 0.468], ["C", 0.1667, 0.1667, 0.468], ["C", 0.3333, 0.5, 0.468], ["C", 0.5, 0.8333, 0.468], ["C", 0.5, 0.3333, 0.468], ["C", 0.6667, 0.6667, 0.468], ["C", 0.8333, 0.0, 0.468], ["C", 0.6667, 0.1667, 0.468], ["C", 0.8333, 0.5, 0.468], ["C", 0.0, 0.8333, 0.468], ["C", 0.0, 0.3333, 0.468], ["Si", 0.1667, 0.6667, 0.4273], ["Si", 0.3333, 0.0, 0.4273], ["Si", 0.1667, 0.1667, 0.4273], ["Si", 0.3333, 0.5, 0.4273], ["Si", 0.5, 0.8333, 0.4273], ["Si", 0.5, 0.3333, 0.4273], ["Si", 0.6667, 0.6667, 0.4273], ["Si", 0.8333, 0.0, 0.4273], ["Si", 0.6667, 0.1667, 0.4273], ["Si", 0.8333, 0.5, 0.4273], ["Si", 0.0, 0.8333, 0.4273], ["Si", 0.0, 0.3333, 0.4273], ["C", 1.0, 0.5, 0.4139], ["C", 0.1667, 0.8333, 0.4139], ["C", 0.0, 0.0, 0.4139], ["C", 0.1667, 0.3333, 0.4139], ["C", 0.3333, 0.6667, 0.4139], ["C", 0.3333, 0.1667, 0.4139], ["C", 0.5, 0.5, 0.4139], ["C", 0.6667, 0.8333, 0.4139], ["C", 0.5, 1.0, 0.4139], ["C", 0.6667, 0.3333, 0.4139], ["C", 0.8333, 0.6667, 0.4139], ["C", 0.8333, 0.1667, 0.4139], ["Si", 1.0, 0.5, 0.3731], ["Si", 0.1667, 0.8333, 0.3731], ["Si", 0.0, 0.0, 0.3731], ["Si", 0.1667, 0.3333, 0.3731], ["Si", 0.3333, 0.6667, 0.3731], ["Si", 0.3333, 0.1667, 0.3731], ["Si", 0.5, 0.5, 0.3731], ["Si", 0.6667, 0.8333, 0.3731], ["Si", 0.5, 1.0, 0.3731], ["Si", 0.6667, 0.3333, 0.3731], ["Si", 0.8333, 0.6667, 0.3731], ["Si", 0.8333, 0.1667, 0.3731], ["C", 0.1667, 0.6667, 0.3596], ["C", 0.3333, 0.0, 0.3596], ["C", 0.1667, 0.1667, 0.3596], ["C", 0.3333, 0.5, 0.3596], ["C", 0.5, 0.8333, 0.3596], ["C", 0.5, 0.3333, 0.3596], ["C", 0.6667, 0.6667, 0.3596], ["C", 0.8333, 0.0, 0.3596], ["C", 0.6667, 0.1667, 0.3596], ["C", 0.8333, 0.5, 0.3596], ["C", 0.0, 0.8333, 0.3596], ["C", 0.0, 0.3333, 0.3596], ["H", 0.1667, 0.6667, 0.3365], ["H", 0.3333, 0.0, 0.3365], ["H", 0.1667, 0.1667, 0.3365], ["H", 0.3333, 0.5, 0.3365], ["H", 0.5, 0.8333, 0.3365], ["H", 0.5, 0.3333, 0.3365], ["H", 0.6667, 0.6667, 0.3365], ["H", 0.8333, 0.0, 0.3365], ["H", 0.6667, 0.1667, 0.3365], ["H", 0.8333, 0.5, 0.3365], ["H", 0.0, 0.8333, 0.3365], ["H", 0.0, 0.3333, 0.3365], ["Si", 0.0021, 0.5103, 0.998], ["Si", 0.1664, 0.8459, 0.0009], ["Si", 0.0005, 0.0032, 0.0004], ["Si", 0.1729, 0.3331, 0.9979], ["Si", 0.3324, 0.6654, 0.9998], ["Si", 0.3496, 0.1719, 0.0016], ["Si", 0.5054, 0.5009, 0.9999], ["Si", 0.6626, 0.8308, 0.9992], ["Si", 0.4942, 0.9922, 0.0004], ["Si", 0.6735, 0.3409, 0.0002], ["Si", 0.835, 0.6764, 0.0007], ["Si", 0.831, 0.1659, 0.997], ["C", 0.1683, 0.6737, 0.0124], ["C", 0.3361, 0.0018, 0.0151], ["C", 0.1732, 0.1678, 0.0125], ["C", 0.3351, 0.4998, 0.0128], ["C", 0.4987, 0.8303, 0.0139], ["C", 0.5082, 0.3393, 0.0147], ["C", 0.6666, 0.6692, 0.0139], ["C", 0.8316, 0.0014, 0.0124], ["C", 0.6654, 0.1664, 0.0119], ["C", 0.8375, 0.5074, 0.0134], ["C", 0.9997, 0.8388, 0.0147], ["C", 0.0017, 0.3364, 0.0102], ["Si", 0.1667, 0.6677, 0.0537], ["Si", 0.3337, 0.0001, 0.0549], ["Si", 0.1678, 0.167, 0.0538], ["Si", 0.3335, 0.4998, 0.0538], ["Si", 0.4998, 0.8325, 0.0543], ["Si", 0.5016, 0.3346, 0.0548], ["Si", 0.6664, 0.6671, 0.0543], ["Si", 0.8327, 0.0003, 0.0536], ["Si", 0.6667, 0.1665, 0.0535], ["Si", 0.8342, 0.5013, 0.0541], ["Si", 0.9998, 0.8343, 0.0548], ["Si", 0.0002, 0.3338, 0.0528], ["C", 0.1667, 0.5, 0.0676], ["C", 0.3333, 0.8333, 0.0676], ["C", 0.1667, 1.0, 0.0676], ["C", 0.3333, 0.3333, 0.0676], ["C", 0.5, 0.6667, 0.0676], ["C", 0.5, 0.1667, 0.0676], ["C", 0.6667, 0.5, 0.0676], ["C", 0.8333, 0.8333, 0.0676], ["C", 0.6667, 1.0, 0.0676], ["C", 0.8333, 0.3333, 0.0676], ["C", 0.0, 0.6667, 0.0676], ["C", 0.0, 0.1667, 0.0676], ["Si", 0.1667, 0.5, 0.1084], ["Si", 0.3333, 0.8333, 0.1084], ["Si", 0.1667, 1.0, 0.1084], ["Si", 0.3333, 0.3333, 0.1084], ["Si", 0.5, 0.6667, 0.1084], ["Si", 0.5, 0.1667, 0.1084], ["Si", 0.6667, 0.5, 0.1084], ["Si", 0.8333, 0.8333, 0.1084], ["Si", 0.6667, 1.0, 0.1084], ["Si", 0.8333, 0.3333, 0.1084], ["Si", 0.0, 0.6667, 0.1084], ["Si", 0.0, 0.1667, 0.1084], ["C", 0.1667, 0.6667, 0.122], ["C", 0.3333, 0.0, 0.122], ["C", 0.1667, 0.1667, 0.122], ["C", 0.3333, 0.5, 0.122], ["C", 0.5, 0.8333, 0.122], ["C", 0.5, 0.3333, 0.122], ["C", 0.6667, 0.6667, 0.122], ["C", 0.8333, 0.0, 0.122], ["C", 0.6667, 0.1667, 0.122], ["C", 0.8333, 0.5, 0.122], ["C", 0.0, 0.8333, 0.122], ["C", 0.0, 0.3333, 0.122], ["Si", 0.1667, 0.6667, 0.1626], ["Si", 0.3333, 0.0, 0.1626], ["Si", 0.1667, 0.1667, 0.1626], ["Si", 0.3333, 0.5, 0.1626], ["Si", 0.5, 0.8333, 0.1626], ["Si", 0.5, 0.3333, 0.1626], ["Si", 0.6667, 0.6667, 0.1626], ["Si", 0.8333, 0.0, 0.1626], ["Si", 0.6667, 0.1667, 0.1626], ["Si", 0.8333, 0.5, 0.1626], ["Si", 0.0, 0.8333, 0.1626], ["Si", 0.0, 0.3333, 0.1626], ["C", 1.0, 0.5, 0.176], ["C", 0.1667, 0.8333, 0.176], ["C", 0.0, 0.0, 0.176], ["C", 0.1667, 0.3333, 0.176], ["C", 0.3333, 0.6667, 0.176], ["C", 0.3333, 0.1667, 0.176], ["C", 0.5, 0.5, 0.176], ["C", 0.6667, 0.8333, 0.176], ["C", 0.5, 1.0, 0.176], ["C", 0.6667, 0.3333, 0.176], ["C", 0.8333, 0.6667, 0.176], ["C", 0.8333, 0.1667, 0.176], ["Si", 1.0, 0.5, 0.2168], ["Si", 0.1667, 0.8333, 0.2168], ["Si", 0.0, 0.0, 0.2168], ["Si", 0.1667, 0.3333, 0.2168], ["Si", 0.3333, 0.6667, 0.2168], ["Si", 0.3333, 0.1667, 0.2168], ["Si", 0.5, 0.5, 0.2168], ["Si", 0.6667, 0.8333, 0.2168], ["Si", 0.5, 1.0, 0.2168], ["Si", 0.6667, 0.3333, 0.2168], ["Si", 0.8333, 0.6667, 0.2168], ["Si", 0.8333, 0.1667, 0.2168], ["C", 0.1667, 0.6667, 0.2304], ["C", 0.3333, 0.0, 0.2304], ["C", 0.1667, 0.1667, 0.2304], ["C", 0.3333, 0.5, 0.2304], ["C", 0.5, 0.8333, 0.2304], ["C", 0.5, 0.3333, 0.2304], ["C", 0.6667, 0.6667, 0.2304], ["C", 0.8333, 0.0, 0.2304], ["C", 0.6667, 0.1667, 0.2304], ["C", 0.8333, 0.5, 0.2304], ["C", 0.0, 0.8333, 0.2304], ["C", 0.0, 0.3333, 0.2304], ["H", 0.1667, 0.6667, 0.2534], ["H", 0.3333, 0.0, 0.2534], ["H", 0.1667, 0.1667, 0.2534], ["H", 0.3333, 0.5, 0.2534], ["H", 0.5, 0.8333, 0.2534], ["H", 0.5, 0.3333, 0.2534], ["H", 0.6667, 0.6667, 0.2534], ["H", 0.8333, 0.0, 0.2534], ["H", 0.6667, 0.1667, 0.2534], ["H", 0.8333, 0.5, 0.2534], ["H", 0.0, 0.8333, 0.2534], ["H", 0.0, 0.3333, 0.2534], ["Sr", 0.0261, 0.3606, 0.9341], ["O", 0.7031, 0.3358, 0.6255], ["La", 0.463, 0.61, 0.9317], ["Sr", 0.687, 0.0458, 0.6577], ["La", 0.3062, 0.9381, 0.6584], ["O", 0.1844, 0.3236, 0.9627], ["La", 0.0075, 0.4211, 0.6526], ["O", 0.0358, 0.633, 0.9009], ["O", 0.2432, 0.4454, 0.9003], ["La", 0.3457, 0.2854, 0.7999], ["O", 0.5422, 0.532, 0.694], ["O", 0.9293, 0.9364, 0.7481], ["La", 0.0413, 0.3838, 0.7978], ["O", 0.3621, 0.253, 0.7513], ["La", 0.4921, 0.6803, 0.797], ["O", 0.776, 0.9159, 0.6916], ["O", 0.0457, 0.0068, 0.8946], ["Sr", 0.5477, 0.3667, 0.6545], ["O", 0.7925, 0.3396, 0.8126], ["O", 0.4548, 0.8688, 0.6834], ["O", 0.866, 0.1937, 0.6251], ["La", 0.8132, 0.55, 0.9322], ["O", 0.3527, 0.2796, 0.8572], ["La", 0.9864, 0.783, 0.8671], ["O", 0.7007, 0.7251, 0.8993], ["O", 0.8211, 0.1563, 0.9611], ["O", 0.464, 0.664, 0.8494], ["La", 0.2432, 0.6275, 0.8692], ["La", 0.9172, 0.9857, 0.7954], ["O", 0.8008, 0.5571, 0.8523], ["O", 0.3457, 0.032, 0.9131], ["O", 0.3092, 0.6711, 0.6248], ["La", 0.5663, 0.5075, 0.8633], ["O", 0.107, 0.2092, 0.7088], ["O", 0.2274, 0.8628, 0.7449], ["O", 0.6677, 0.8337, 0.6276], ["O", 0.4943, 0.0014, 0.6253], ["La", 0.7267, 0.7205, 0.7238], ["O", 0.6064, 0.0953, 0.8533], ["O", 0.6902, 0.3544, 0.9648], ["O", 0.4711, 0.9655, 0.9657], ["O", 0.6488, 0.8206, 0.9637], ["Sr", 0.0344, 0.635, 0.7263], ["O", 0.1625, 0.3577, 0.6259], ["La", 0.1087, 0.2307, 0.8683], ["La", 0.8732, 0.1308, 0.7229], ["O", 0.2812, 0.4663, 0.7817], ["O", 0.6447, 0.3498, 0.899], ["O", 0.8387, 0.6992, 0.9659], ["O", 0.3911, 0.0915, 0.8103], ["Sr", 0.3163, 0.444, 0.7274], ["La", 0.1761, 0.0406, 0.725], ["O", 0.5676, 0.5049, 0.8117], ["La", 0.2106, 0.123, 0.9373], ["La", 0.6385, 0.9027, 0.8674], ["Sr", 0.1773, 0.1975, 0.6578], ["O", 0.2154, 0.8271, 0.8508], ["O", 0.7802, 0.5476, 0.7448], ["O", 0.3262, 0.6574, 0.9642], ["O", 0.8537, 0.1462, 0.8944], ["O", 0.0072, 0.0097, 0.6258], ["O", 0.9722, 0.81, 0.8158], ["O", 0.4412, 0.8025, 0.9013], ["La", 0.6276, 0.0959, 0.7969], ["O", 0.1337, 0.817, 0.6248], ["La", 0.3851, 0.0769, 0.8626], ["O", 0.8811, 0.1704, 0.7744], ["O", 0.8499, 0.2814, 0.688], ["O", 0.0446, 0.5972, 0.7812], ["O", 0.099, 0.1913, 0.8185], ["O", 0.0536, 0.4119, 0.8495], ["O", 0.0025, 0.5317, 0.9626], ["La", 0.2482, 0.7876, 0.9347], ["O", 0.3384, 0.1644, 0.6268], ["O", 0.3689, 0.1462, 0.689], ["O", 0.6964, 0.92, 0.8179], ["La", 0.209, 0.844, 0.7962], ["O", 0.4842, 0.5076, 0.6261], ["Sr", 0.5782, 0.2992, 0.7258], ["La", 0.5804, 0.1546, 0.9357], ["La", 0.8058, 0.3352, 0.8636], ["O", 0.4269, 0.8527, 0.787], ["O", 0.0522, 0.8345, 0.6907], ["La", 0.8254, 0.953, 0.9308], ["O", 0.6143, 0.1041, 0.7444], ["O", 0.1642, 0.8795, 0.9664], ["O", 0.8131, 0.6409, 0.6247], ["O", 0.999, 0.0097, 0.9647], ["O", 0.2012, 0.5396, 0.6875], ["O", 0.5337, 0.7121, 0.7463], ["La", 0.8843, 0.8214, 0.6556], ["La", 0.438, 0.654, 0.6612], ["O", 0.5163, 0.4977, 0.9649], ["La", 0.4469, 0.874, 0.7329], ["La", 0.8125, 0.5594, 0.7974], ["O", 0.3898, 0.179, 0.9672]]}, "structure_after_r2scan": {"lattice_angstrom": [[9.228, 5.328, 0.0], [-9.228, 5.328, 0.0], [0.0, 0.0, 46.452]], "sites_fractional": [["Si", 0.0, 0.5013, 0.5805], ["Si", 0.1546, 0.8283, 0.5902], ["Si", 0.0008, 0.0023, 0.591], ["Si", 0.1687, 0.3401, 0.592], ["Si", 0.3329, 0.6709, 0.5901], ["Si", 0.3353, 0.1646, 0.5919], ["Si", 0.4975, 0.4994, 0.5911], ["Si", 0.6665, 0.8294, 0.5913], ["Si", 0.5009, 0.0004, 0.59], ["Si", 0.679, 0.332, 0.5908], ["Si", 0.8262, 0.6604, 0.5892], ["Si", 0.8327, 0.1625, 0.5905], ["C", 0.1664, 0.6686, 0.5754], ["C", 0.3291, 0.9957, 0.5774], ["C", 0.1692, 0.171, 0.5782], ["C", 0.3324, 0.5023, 0.577], ["C", 0.5014, 0.8337, 0.5768], ["C", 0.505, 0.3328, 0.5786], ["C", 0.6628, 0.6636, 0.5762], ["C", 0.8333, 0.9983, 0.577], ["C", 0.6683, 0.1644, 0.5761], ["C", 0.8337, 0.5002, 0.5745], ["C", 0.9934, 0.8323, 0.5764], ["C", 0.9996, 0.3324, 0.5767], ["Si", 0.1674, 0.6679, 0.5346], ["Si", 0.3323, 0.9994, 0.5365], ["Si", 0.1677, 0.1678, 0.5368], ["Si", 0.3337, 0.5003, 0.5363], ["Si", 0.5009, 0.8332, 0.5362], ["Si", 0.5009, 0.3327, 0.537], ["Si", 0.6656, 0.6665, 0.536], ["Si", 0.8326, 0.9989, 0.5363], ["Si", 0.6663, 0.1655, 0.5359], ["Si", 0.8324, 0.5, 0.5343], ["Si", 0.9985, 0.8339, 0.536], ["Si", 0.9999, 0.3323, 0.535], ["C", 0.1667, 0.5, 0.5223], ["C", 0.3333, 0.8333, 0.5223], ["C", 0.1667, 1.0, 0.5223], ["C", 0.3333, 0.3333, 0.5223], ["C", 0.5, 0.6667, 0.5223], ["C", 0.5, 0.1667, 0.5223], ["C", 0.6667, 0.5, 0.5223], ["C", 0.8333, 0.8333, 0.5223], ["C", 0.6667, 1.0, 0.5223], ["C", 0.8333, 0.3333, 0.5223], ["C", 0.0, 0.6667, 0.5223], ["C", 0.0, 0.1667, 0.5223], ["Si", 0.1667, 0.5, 0.4815], ["Si", 0.3333, 0.8333, 0.4815], ["Si", 0.1667, 1.0, 0.4815], ["Si", 0.3333, 0.3333, 0.4815], ["Si", 0.5, 0.6667, 0.4815], ["Si", 0.5, 0.1667, 0.4815], ["Si", 0.6667, 0.5, 0.4815], ["Si", 0.8333, 0.8333, 0.4815], ["Si", 0.6667, 1.0, 0.4815], ["Si", 0.8333, 0.3333, 0.4815], ["Si", 0.0, 0.6667, 0.4815], ["Si", 0.0, 0.1667, 0.4815], ["C", 0.1667, 0.6667, 0.468], ["C", 0.3333, 0.0, 0.468], ["C", 0.1667, 0.1667, 0.468], ["C", 0.3333, 0.5, 0.468], ["C", 0.5, 0.8333, 0.468], ["C", 0.5, 0.3333, 0.468], ["C", 0.6667, 0.6667, 0.468], ["C", 0.8333, 0.0, 0.468], ["C", 0.6667, 0.1667, 0.468], ["C", 0.8333, 0.5, 0.468], ["C", 0.0, 0.8333, 0.468], ["C", 0.0, 0.3333, 0.468], ["Si", 0.1667, 0.6667, 0.4273], ["Si", 0.3333, 0.0, 0.4273], ["Si", 0.1667, 0.1667, 0.4273], ["Si", 0.3333, 0.5, 0.4273], ["Si", 0.5, 0.8333, 0.4273], ["Si", 0.5, 0.3333, 0.4273], ["Si", 0.6667, 0.6667, 0.4273], ["Si", 0.8333, 0.0, 0.4273], ["Si", 0.6667, 0.1667, 0.4273], ["Si", 0.8333, 0.5, 0.4273], ["Si", 0.0, 0.8333, 0.4273], ["Si", 0.0, 0.3333, 0.4273], ["C", 1.0, 0.5, 0.4139], ["C", 0.1667, 0.8333, 0.4139], ["C", 0.0, 0.0, 0.4139], ["C", 0.1667, 0.3333, 0.4139], ["C", 0.3333, 0.6667, 0.4139], ["C", 0.3333, 0.1667, 0.4139], ["C", 0.5, 0.5, 0.4139], ["C", 0.6667, 0.8333, 0.4139], ["C", 0.5, 1.0, 0.4139], ["C", 0.6667, 0.3333, 0.4139], ["C", 0.8333, 0.6667, 0.4139], ["C", 0.8333, 0.1667, 0.4139], ["Si", 1.0, 0.5, 0.3731], ["Si", 0.1667, 0.8333, 0.3731], ["Si", 0.0, 0.0, 0.3731], ["Si", 0.1667, 0.3333, 0.3731], ["Si", 0.3333, 0.6667, 0.3731], ["Si", 0.3333, 0.1667, 0.3731], ["Si", 0.5, 0.5, 0.3731], ["Si", 0.6667, 0.8333, 0.3731], ["Si", 0.5, 1.0, 0.3731], ["Si", 0.6667, 0.3333, 0.3731], ["Si", 0.8333, 0.6667, 0.3731], ["Si", 0.8333, 0.1667, 0.3731], ["C", 0.1667, 0.6667, 0.3596], ["C", 0.3333, 0.0, 0.3596], ["C", 0.1667, 0.1667, 0.3596], ["C", 0.3333, 0.5, 0.3596], ["C", 0.5, 0.8333, 0.3596], ["C", 0.5, 0.3333, 0.3596], ["C", 0.6667, 0.6667, 0.3596], ["C", 0.8333, 0.0, 0.3596], ["C", 0.6667, 0.1667, 0.3596], ["C", 0.8333, 0.5, 0.3596], ["C", 0.0, 0.8333, 0.3596], ["C", 0.0, 0.3333, 0.3596], ["H", 0.1667, 0.6667, 0.3365], ["H", 0.3333, 0.0, 0.3365], ["H", 0.1667, 0.1667, 0.3365], ["H", 0.3333, 0.5, 0.3365], ["H", 0.5, 0.8333, 0.3365], ["H", 0.5, 0.3333, 0.3365], ["H", 0.6667, 0.6667, 0.3365], ["H", 0.8333, 0.0, 0.3365], ["H", 0.6667, 0.1667, 0.3365], ["H", 0.8333, 0.5, 0.3365], ["H", 0.0, 0.8333, 0.3365], ["H", 0.0, 0.3333, 0.3365], ["Si", 0.0004, 0.5049, 0.9978], ["Si", 0.1649, 0.8425, 0.0008], ["Si", 0.9997, 0.002, 0.0002], ["Si", 0.1749, 0.3326, 0.9981], ["Si", 0.3325, 0.6626, 0.0006], ["Si", 0.3454, 0.1686, 0.0014], ["Si", 0.5081, 0.4984, 0.0007], ["Si", 0.6601, 0.8272, 0.9998], ["Si", 0.4896, 0.9869, 0.0015], ["Si", 0.6696, 0.3333, 0.0005], ["Si", 0.8344, 0.674, 0.9999], ["Si", 0.8268, 0.16, 0.9975], ["C", 0.1668, 0.6702, 0.0122], ["C", 0.3329, 0.9994, 0.0153], ["C", 0.1714, 0.1662, 0.0126], ["C", 0.3368, 0.4981, 0.0131], ["C", 0.4975, 0.8274, 0.0146], ["C", 0.5058, 0.3344, 0.0149], ["C", 0.6677, 0.6673, 0.0142], ["C", 0.8304, 0.9978, 0.0125], ["C", 0.6627, 0.1614, 0.0125], ["C", 0.8351, 0.5035, 0.0126], ["C", 0.9985, 0.8364, 0.0143], ["C", 0.0007, 0.3326, 0.01], ["Si", 0.1664, 0.6674, 0.0537], ["Si", 0.3331, 0.9998, 0.055], ["Si", 0.1676, 0.1666, 0.0538], ["Si", 0.334, 0.4994, 0.0539], ["Si", 0.4996, 0.8319, 0.0546], ["Si", 0.5012, 0.3336, 0.0548], ["Si", 0.6669, 0.6669, 0.0543], ["Si", 0.8325, 0.9994, 0.0537], ["Si", 0.6658, 0.1654, 0.0537], ["Si", 0.8337, 0.5009, 0.0537], ["Si", 0.9994, 0.8338, 0.0545], ["Si", 0.0, 0.333, 0.0527], ["C", 0.1667, 0.5, 0.0676], ["C", 0.3333, 0.8333, 0.0676], ["C", 0.1667, 1.0, 0.0676], ["C", 0.3333, 0.3333, 0.0676], ["C", 0.5, 0.6667, 0.0676], ["C", 0.5, 0.1667, 0.0676], ["C", 0.6667, 0.5, 0.0676], ["C", 0.8333, 0.8333, 0.0676], ["C", 0.6667, 1.0, 0.0676], ["C", 0.8333, 0.3333, 0.0676], ["C", 0.0, 0.6667, 0.0676], ["C", 0.0, 0.1667, 0.0676], ["Si", 0.1667, 0.5, 0.1084], ["Si", 0.3333, 0.8333, 0.1084], ["Si", 0.1667, 1.0, 0.1084], ["Si", 0.3333, 0.3333, 0.1084], ["Si", 0.5, 0.6667, 0.1084], ["Si", 0.5, 0.1667, 0.1084], ["Si", 0.6667, 0.5, 0.1084], ["Si", 0.8333, 0.8333, 0.1084], ["Si", 0.6667, 1.0, 0.1084], ["Si", 0.8333, 0.3333, 0.1084], ["Si", 0.0, 0.6667, 0.1084], ["Si", 0.0, 0.1667, 0.1084], ["C", 0.1667, 0.6667, 0.122], ["C", 0.3333, 0.0, 0.122], ["C", 0.1667, 0.1667, 0.122], ["C", 0.3333, 0.5, 0.122], ["C", 0.5, 0.8333, 0.122], ["C", 0.5, 0.3333, 0.122], ["C", 0.6667, 0.6667, 0.122], ["C", 0.8333, 0.0, 0.122], ["C", 0.6667, 0.1667, 0.122], ["C", 0.8333, 0.5, 0.122], ["C", 0.0, 0.8333, 0.122], ["C", 0.0, 0.3333, 0.122], ["Si", 0.1667, 0.6667, 0.1626], ["Si", 0.3333, 0.0, 0.1626], ["Si", 0.1667, 0.1667, 0.1626], ["Si", 0.3333, 0.5, 0.1626], ["Si", 0.5, 0.8333, 0.1626], ["Si", 0.5, 0.3333, 0.1626], ["Si", 0.6667, 0.6667, 0.1626], ["Si", 0.8333, 0.0, 0.1626], ["Si", 0.6667, 0.1667, 0.1626], ["Si", 0.8333, 0.5, 0.1626], ["Si", 0.0, 0.8333, 0.1626], ["Si", 0.0, 0.3333, 0.1626], ["C", 1.0, 0.5, 0.176], ["C", 0.1667, 0.8333, 0.176], ["C", 0.0, 0.0, 0.176], ["C", 0.1667, 0.3333, 0.176], ["C", 0.3333, 0.6667, 0.176], ["C", 0.3333, 0.1667, 0.176], ["C", 0.5, 0.5, 0.176], ["C", 0.6667, 0.8333, 0.176], ["C", 0.5, 1.0, 0.176], ["C", 0.6667, 0.3333, 0.176], ["C", 0.8333, 0.6667, 0.176], ["C", 0.8333, 0.1667, 0.176], ["Si", 1.0, 0.5, 0.2168], ["Si", 0.1667, 0.8333, 0.2168], ["Si", 0.0, 0.0, 0.2168], ["Si", 0.1667, 0.3333, 0.2168], ["Si", 0.3333, 0.6667, 0.2168], ["Si", 0.3333, 0.1667, 0.2168], ["Si", 0.5, 0.5, 0.2168], ["Si", 0.6667, 0.8333, 0.2168], ["Si", 0.5, 1.0, 0.2168], ["Si", 0.6667, 0.3333, 0.2168], ["Si", 0.8333, 0.6667, 0.2168], ["Si", 0.8333, 0.1667, 0.2168], ["C", 0.1667, 0.6667, 0.2304], ["C", 0.3333, 0.0, 0.2304], ["C", 0.1667, 0.1667, 0.2304], ["C", 0.3333, 0.5, 0.2304], ["C", 0.5, 0.8333, 0.2304], ["C", 0.5, 0.3333, 0.2304], ["C", 0.6667, 0.6667, 0.2304], ["C", 0.8333, 0.0, 0.2304], ["C", 0.6667, 0.1667, 0.2304], ["C", 0.8333, 0.5, 0.2304], ["C", 0.0, 0.8333, 0.2304], ["C", 0.0, 0.3333, 0.2304], ["H", 0.1667, 0.6667, 0.2534], ["H", 0.3333, 0.0, 0.2534], ["H", 0.1667, 0.1667, 0.2534], ["H", 0.3333, 0.5, 0.2534], ["H", 0.5, 0.8333, 0.2534], ["H", 0.5, 0.3333, 0.2534], ["H", 0.6667, 0.6667, 0.2534], ["H", 0.8333, 0.0, 0.2534], ["H", 0.6667, 0.1667, 0.2534], ["H", 0.8333, 0.5, 0.2534], ["H", 0.0, 0.8333, 0.2534], ["H", 0.0, 0.3333, 0.2534], ["Sr", 0.008, 0.3281, 0.9357], ["O", 0.7256, 0.3424, 0.6245], ["La", 0.418, 0.5492, 0.934], ["Sr", 0.672, 0.9987, 0.658], ["La", 0.3109, 0.9129, 0.6547], ["O", 0.1964, 0.3326, 0.9628], ["La", 0.9575, 0.3754, 0.6537], ["O", 0.0171, 0.5758, 0.9006], ["O", 0.2169, 0.372, 0.9006], ["La", 0.3144, 0.2153, 0.8003], ["O", 0.4969, 0.4695, 0.6928], ["O", 0.8897, 0.8737, 0.7482], ["La", 0.0099, 0.3146, 0.7985], ["O", 0.3171, 0.175, 0.7515], ["La", 0.4619, 0.6109, 0.797], ["O", 0.7439, 0.8634, 0.6924], ["O", 0.0284, 0.9392, 0.8941], ["Sr", 0.5518, 0.3517, 0.6523], ["O", 0.7584, 0.2683, 0.8129], ["O", 0.4336, 0.8212, 0.6823], ["O", 0.8508, 0.1697, 0.6254], ["La", 0.7918, 0.5216, 0.9331], ["O", 0.3271, 0.2112, 0.8579], ["La", 0.9571, 0.7142, 0.8658], ["O", 0.6761, 0.6614, 0.9001], ["O", 0.8085, 0.1445, 0.962], ["O", 0.4339, 0.5969, 0.85], ["La", 0.2106, 0.5601, 0.87], ["La", 0.8835, 0.9169, 0.7958], ["O", 0.7706, 0.4904, 0.8513], ["O", 0.3409, 0.9958, 0.9132], ["O", 0.317, 0.6844, 0.6246], ["La", 0.5362, 0.4413, 0.8641], ["O", 0.0698, 0.1432, 0.7077], ["O", 0.1909, 0.7908, 0.7434], ["O", 0.6719, 0.822, 0.6263], ["O", 0.507, 0.0088, 0.6249], ["La", 0.7015, 0.6554, 0.7214], ["O", 0.5748, 0.0287, 0.8546], ["O", 0.682, 0.3344, 0.9649], ["O", 0.4572, 0.9499, 0.9671], ["O", 0.6414, 0.8118, 0.9646], ["Sr", 0.9929, 0.5581, 0.7255], ["O", 0.1601, 0.3582, 0.6272], ["La", 0.0777, 0.1625, 0.8691], ["La", 0.8388, 0.066, 0.7242], ["O", 0.2497, 0.3963, 0.7828], ["O", 0.639, 0.3118, 0.9007], ["O", 0.8387, 0.6965, 0.9646], ["O", 0.3595, 0.0206, 0.81], ["Sr", 0.2861, 0.3752, 0.7286], ["La", 0.1311, 0.9659, 0.7236], ["O", 0.5341, 0.4344, 0.812], ["La", 0.2071, 0.0924, 0.9359], ["La", 0.6043, 0.8331, 0.8686], ["Sr", 0.1788, 0.1882, 0.6584], ["O", 0.1832, 0.755, 0.8493], ["O", 0.7358, 0.4736, 0.7448], ["O", 0.3235, 0.6475, 0.9651], ["O", 0.8264, 0.0767, 0.8945], ["O", 0.0064, 0.0057, 0.6264], ["O", 0.9404, 0.7398, 0.8141], ["O", 0.399, 0.7314, 0.9014], ["La", 0.5933, 0.0245, 0.7971], ["O", 0.1227, 0.8057, 0.6246], ["La", 0.3497, 0.0032, 0.8623], ["O", 0.8487, 0.1029, 0.7752], ["O", 0.8124, 0.2382, 0.689], ["O", 0.0101, 0.5237, 0.7811], ["O", 0.0672, 0.1185, 0.8192], ["O", 0.0209, 0.3414, 0.8501], ["O", 0.0002, 0.5201, 0.9623], ["La", 0.2302, 0.7571, 0.9358], ["O", 0.3395, 0.1579, 0.627], ["O", 0.3259, 0.0808, 0.6893], ["O", 0.6654, 0.8505, 0.819], ["La", 0.1767, 0.7729, 0.7947], ["O", 0.4828, 0.4958, 0.6261], ["Sr", 0.5376, 0.2225, 0.7254], ["La", 0.5813, 0.1251, 0.9367], ["La", 0.7761, 0.2697, 0.8638], ["O", 0.3941, 0.7812, 0.7864], ["O", 0.9655, 0.7419, 0.6954], ["La", 0.814, 0.8941, 0.9318], ["O", 0.5798, 0.0312, 0.7444], ["O", 0.1598, 0.8714, 0.966], ["O", 0.8067, 0.629, 0.6236], ["O", 0.9996, 0.0119, 0.9643], ["O", 0.1658, 0.4867, 0.689], ["O", 0.5067, 0.6442, 0.7465], ["La", 0.8734, 0.8057, 0.6544], ["La", 0.3891, 0.5953, 0.6612], ["O", 0.5291, 0.4926, 0.9659], ["La", 0.413, 0.801, 0.7322], ["La", 0.7777, 0.4868, 0.7968], ["O", 0.3804, 0.1732, 0.9667]]}, "definitions": "The barrier for holes is the channel's valence edge less the insulator's, and that for electrons is the insulator's conduction edge less the channel's. By our own rule, the glass's valence edge passes over one filled level for every 20 anions, which in oxides usually puts it 0.2 to 0.7 eV under the highest, and with nitrogen can put it further. Its conduction edge passes over up to as many empty levels that are spread over fewer than ten atoms.", "notes_on_the_results": {"caveats": ["Half or more of this design's stacks partly crystallised, so its mean barriers aren't those of a wholly amorphous insulator."]}, "run_times": ["r²SCAN and HSE06 on the channel's crystal (8 atoms): 8 s on 16 vCPUs (Intel Xeon).", "melt, quench and vibrations of the glass with PET-MAD, 6 runs (96 atoms): 636 to 1,810 s each on 4 vCPUs (AMD EPYC, Intel Xeon).", "r²SCAN relaxation of the glass in the DFT code, 6 runs (96 atoms): 175 to 1,143 s each on 16 vCPUs (Intel Xeon).", "levels of the glass in the DFT code, once with HSE06 and twice with dielectric-dependent PBE0, 6 runs (96 atoms): 514 to 843 s each on 16 vCPUs (Intel Xeon).", "melt and quench of the insulator on the channel with PET-MAD, 10 runs (264 atoms): 719 to 1,829 s each on 16 vCPUs (AMD EPYC, Intel Xeon).", "r²SCAN relaxation of the stack in the DFT code, 10 runs (360 atoms): 271 to 690 s each on 16 vCPUs (AMD EPYC, Intel Xeon)."]}